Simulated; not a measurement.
{"formula": "MgHgSn2As4", "space_group": "I-4", "property": "point defect", "of": {"defect": "Mg on Sn's site", "site": ["Sn", "2d", 0, 0.5, 0.75]}, "method": {"name": "HSE06 supercell at one k-point, with the atoms held where r²SCAN+rVV10 left them after a search in PBEsol, and corrected for its size", "program": "VASP 6.6.1, with our DFT code for the band gap and the permittivities, our DFT code for the step to the valence-band top, and pydefect 0.10.1 for the correction", "known_error": "This sort of defect wasn't checked systematically, but donors' levels deeper than 0.1 eV were 0.3 eV from measured ones on average, and anion vacancies' 0.5 eV. Any check of this hybrid's levels against measurement, here or in the notes, used r²SCAN's step from the supercell's highest filled level to the valence-band top. None was repeated with the hybrid's own step, which is used here. That step is calculated in our DFT code, and is taken to be the same in VASP."}, "notes": ["Charges from 0 to −2 were calculated, in a supercell of 48 atoms whose images lie 11.3 Å apart. There, at one mean-value k-point, away from Γ, VASP relaxed eleven defect structures with PBEsol, and then, with r²SCAN+rVV10, the best at each charge that the defect held. A relaxation stops, often at its first step in the second functional, once it is predicted to gain under 4 meV more in the first or 8 meV in the second, and that gain is counted. One that runs out of steps may have up to 50 meV left. The size correction (after Kumagai and Oba) uses a static permittivity of 15.8 to 17.1 by axis, from our DFT code's perturbation theory with r²SCAN. That functional gives this crystal a direct gap of only 0.19 eV, so the permittivity is a rough one, from a coarse k-mesh that avoids the points of high symmetry. Of two sites it is on the one that is lowest at a charge of −2, by 0.01 eV in PBEsol. Its other charges were started only there, and on another site its levels may differ.", "This Mg has no valence electron left to give once the defect's charge is −2, so at 0 the further holes are on the host's atoms. Only the nearest neighbours are listed, so longer bonds may be left out.", "The remaining notes are on the crystal's structure and ground state.", "The ground state's two gaps alone don't show whether spin–orbit coupling has inverted the bands."], "caution": "Some of these results are doubtful; see the notes after them.", "structure": {"cell": {"a": 6.095, "c": 11.921}, "sites": [["Mg", "2a", 0, 0, 0], ["Hg", "2c", 0, 0.5, 0.25], ["Sn", "2b", 0, 0, 0.5], ["Sn", "2d", 0, 0.5, 0.75], ["As", "8g", 0.2467, 0.2518, 0.8766]], "relaxed_in": "r²SCAN+rVV10", "starting_structure": "a calculated one from the Open Quantum Materials Database"}, "values": {"host_band_gap_eV": 0.46, "stable_charges": [0, -2], "further_charges_may_be_stable": true, "transition_levels": [{"charges": "0/-2", "above_valence_band_eV": 0.3, "below_conduction_band_eV": 0.15}]}, "ground_state": {"method": "r²SCAN+rVV10", "program": "our DFT code", "energy_above_hull_meV_per_atom": 13, "magnetic_order": "none"}, "notes_on_the_results": {"notes": ["VASP then ran HSE06 on two of the defect's structures and on the perfect cell, with the atoms held. Those are the states that were stable in r²SCAN or might become so, and the hybrid hasn't tested any other charge. The valence-band top is the perfect cell's highest level, moved by HSE06's own step from its k-point to the true top, and the gap of 0.5 eV is HSE06's by our DFT code. These values leave out spin–orbit coupling, which narrows the ground state's gap by 0.09 eV. The step from the perfect cell's highest filled level to the valence-band top is 0.23 eV, by two HSE06 runs in our DFT code on r²SCAN+rVV10's structures: the perfect supercell at its one k-point, and the crystal's own cell on a k-mesh. Having only one k-point shifts that level, usually downwards through the exact exchange, and counting the step from it cancels that error.", "As the Fermi level rises through the gap, the defect's charge goes from 0 to −2. (0/−2) lies 0.30 eV above the valence-band top and 0.15 eV below the conduction-band bottom. It takes more than one electron at once (negative U), and there the charge −1 lies at most 0.15 eV higher (as 0 with a free electron). No positive state was found to be stable in the gap.", "Counting from the valence-band top, the study from r²SCAN+rVV10's energies, in the same gap, has (0/−2) at 0.19 eV.", "At a charge of −2, it has 4 As at 2.56 Å, where Sn had 4 As at 2.61 Å. At a charge of 0, it has 4 As at 2.49 to 2.61 Å, where Sn had 4 As at 2.61 Å, and lies 0.6 Å off the site, and 2 As atoms have moved 0.8 to 0.9 Å off their sites, and two As have formed a bond of 2.56 Å.", "No run was made at a positive charge, since the search stops where PBEsol shows no level of the defect's own for more holes, so such a state isn't ruled out. That near the conduction-band bottom, and at so high a charge, (0/−2) may not lie in the gap at all, given the error of the correction for the cell's size.", "The remaining notes are on the crystal's structure and ground state.", "In r²SCAN+rVV10, a gap as narrow as this crystal's is often half the real one, or less."]}, "run_times": {"this_property": ["Our DFT code, r²SCAN single point, 2 runs (8 atoms): 10 s (4×4×4 k-mesh) and 21 s (200 k-points) on 4 vCPUs (Intel Xeon Platinum 8259CL).", "Our DFT code, r²SCAN single point with band energies, 3 runs (8 atoms, 5×5×5 k-mesh): from 15 s (bands at 3 k-points) to 30 s (bands at 97 k-points) on 4 vCPUs (Intel Xeon), summing to 62 s.", "Our DFT code, HSE06 single point (8 atoms, 75 k-points): 71 s on 16 vCPUs (AMD EPYC).", "Our DFT code, HSE06 single point with band energies (8 atoms, 75 k-points, bands at 3 k-points): 2.0 min on 16 vCPUs (AMD EPYC).", "Our DFT code, r²SCAN single point with band energies (8 atoms, 75 k-points, bands at 4 k-points): 12 s on 4 vCPUs (AMD EPYC).", "Our DFT code, r²SCAN DFPT permittivity and Born charges with their ground state (8 atoms, 4×4×4 k-mesh): 3.4 min on 16 vCPUs (AMD EPYC).", "Our DFT code, r²SCAN DFPT Γ-point phonons with their ground state (8 atoms, 4×4×4 k-mesh): 11 min on 16 vCPUs (AMD EPYC).", "pydefect, finite-size charge corrections, 10 runs: 2 to 4 s each on 4 vCPUs, summing to 28 s.", "Our DFT code, HSE06 single point of the perfect supercell for the step to the valence-band top (48 atoms, 1 k-point): 13 s on 16 vCPUs (Intel Xeon).", "Our DFT code, HSE06 single point with band edges for the step to the valence-band top (8 atoms, 125 k-points): 16 s on 16 vCPUs (Intel Xeon).", "Its runs, timed or not, include those on the perfect crystal, and the semilocal search for the defect's structures."]}}